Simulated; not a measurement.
{"formula": "NiF3", "space_group": "C2/m", "property": "electric field gradients and quadrupole couplings", "method": {"name": "r²SCAN+U+rVV10 (U = 2.4 eV on Ni)", "program": "our DFT code", "known_error": "In our tests on 74 crystals, none a known magnet or with a U, 83 quadrupole couplings lay typically 10% from the measured ones, but small ones can be far off, and in four salts with nearly degenerate d orbitals Fe's Mössbauer splittings were mostly 1.6 to 3 times too large."}, "notes": ["The gradients are for atoms at rest. Vzz is the tensor's principal value of largest size. A coupling is the size of eQVzz/h, for the isotope's tabulated quadrupole moment Q (Stone, IAEA, INDC(NDS)-0833, 2021). A site's number counts its element's sites in the structure's order.", "The gradient at Ni is less sure than the known error says. In our repeats of gradients over 0.3 × 10²¹ V/m² that passed our other checks, our DFT code's and VASP's sizes differed by over a quarter at 17 of 48 sites of Ni and 12 of 44 of Ir, against 4% of all others.", "The gradients are those of the magnetic state, whose order, uneven filling of the orbitals or slight distortion can give a site a gradient or an asymmetry that the structure's symmetry forbids. Where it makes a site's atoms differ, the largest is given. An NQR line leaves out the hyperfine field of that order, which would split it.", "The remaining notes are on the crystal's structure and ground state.", "In our tests on five chlorides and bromides, the gap in r²SCAN with a U was up to 1.5 eV too narrow. We have tested no fluoride, whose gap may be several eV too narrow.", "r²SCAN+U+rVV10 can choose the wrong magnetic order, or give one to a crystal that really has none."], "caution": "The crystal's structure or ground state is in some doubt; see the notes after the results.", "values": {"sites": {"Ni": {"Vzz_1e21_V_per_m2": -10.9, "asymmetry": 0.07, "Vzz_axis": "at 89° to its shortest bond (to F)", "isotope": "61Ni", "quadrupole_coupling_size_MHz": 42.5, "highest_NQR_line_MHz": 21.3}, "F1": {"Vzz_1e21_V_per_m2": -15.4, "asymmetry": 0.48}, "F2": {"Vzz_1e21_V_per_m2": 16.2, "asymmetry": 0.73}}}, "structure": {"cell": {"a": 5.097, "b": 8.31, "c": 4.79, "beta": 114.58}, "sites": [["Ni", "4g", 0, 0.1675, 0], ["F", "4i", 0.2215, 0, 0.2314], ["F", "8j", 0.2472, 0.3189, 0.2284]], "relaxed_in": "r²SCAN+U+rVV10 (U = 2.4 eV on Ni)", "starting_structure": "a guess, made by putting other elements into a known structure and scaling its cell"}, "ground_state": {"method": "r²SCAN+U+rVV10", "program": "our DFT code", "energy_above_hull_meV_per_atom": 79, "magnetic_order": "antiferromagnetic"}, "notes_on_the_results": {"notes": ["By Löwdin's projections, Ni's d orbitals hold 7.97 electrons, and dxy + dx²−y² − (dxz + dyz)/2 − dz² is −0.40, with z along the axis of Vzz. These counts move charge from anions to cations, so they compare only between sites with like neighbours, and to about 0.03 electron. A positive imbalance makes Vzz more positive, but uneven p orbitals, which aren't counted, often outweigh it.", "The remaining notes are on the crystal's structure and ground state.", "The crystal lies 79 meV per atom above another structure of this formula, one from the Materials Project in space group R-3.", "The electrons with a U may settle in several states, and this is the lowest that a search found in this cell."]}, "run_times": {"this_property": ["Our DFT code, r²SCAN+U+rVV10 single point with electric field gradients (16 atoms, 256 k-points, spin-polarised): 38 s on 16 vCPUs (AMD EPYC).", "Our DFT code, r²SCAN+U+rVV10 single point (16 atoms, 256 k-points, spin-polarised): 26 s on 16 vCPUs (AMD EPYC).", "Together these used 17 vCPU-minutes."]}}